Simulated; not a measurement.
{"formula": "NaLiMgO2", "space_group": "P3m1", "property": "spin–orbit splittings at the band edges", "method": {"name": "r²SCAN with spin–orbit coupling", "program": "dft", "known_error": "In our tests on 11 semiconductors with no atom heavier than tellurium, r²SCAN's split-off energies were typically 5% under the measured ones (in Carrier and Wei, arXiv:cond-mat/0403409), while its gaps are usually too narrow, and its spin splittings have had only one test against measurement (Sakano et al., arXiv:1205.3005)."}, "notes": ["The bands, and so the gap, were made self-consistent with spin–orbit coupling, with no atom moved.", "The remaining notes are on the crystal's structure and ground state.", "The gap in r²SCAN is typically 20 to 30% too narrow, by our tests."], "values": {"r²SCAN_gap_without_the_coupling_eV": 3.71, "r²SCAN_gap_with_the_coupling_eV": 3.7, "valence_top_at": "Γ", "conduction_bottom_at": "Γ", "valence_spin_splitting_meV": 0, "valence_spin_splitting_coefficient_α_eV_Å": "under 0.05", "conduction_spin_splitting_meV": 0, "conduction_spin_splitting_coefficient_α_eV_Å": "under 0.05"}, "structure": {"cell": {"a": 3.289, "c": 5.791}, "sites": [["Na", "1a", 0, 0, 0], ["Li", "1b", "1/3", "2/3", 0.2968], ["Mg", "1c", "2/3", "1/3", 0.5958], ["O", "1b", "1/3", "2/3", 0.699], ["O", "1c", "2/3", "1/3", 0.2556]], "relaxed_in": "r²SCAN", "starting_structure": "a calculated one, made by putting other elements into a structure from the Materials Project or the Crystallography Open Database and relaxing it with the learned potential PET-OMat"}, "ground_state": {"method": "r²SCAN", "program": "dft", "energy_above_hull_meV_per_atom": 37, "magnetic_order": "none"}, "notes_on_the_results": {"notes": ["Without the coupling, neither edge is a threefold level that lies clear of the other bands, so no split-off energy is given.", "Spins at the valence edge: the band's two branches lie within 1 meV of each other. Near Γ they have no splitting that is linear in k, or one with a coefficient under 0.05 eV Å.", "Spins at the conduction edge: the band's two branches lie within 1 meV of each other. Near Γ they have no splitting that is linear in k, or one with a coefficient under 0.05 eV Å."]}, "run_times": {"this_property": ["r²SCAN+SOC single point with band energies (5 atoms, 196 k-points, with a search for the band edges over many further k-points): 13 s on 4 vCPUs (Intel Xeon)."]}}